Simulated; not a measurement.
{"formula": "Ba6Ru3O14", "space_group": "P3", "property": "dielectric response", "method": {"name": "PBEsol+U (U = 3.5 eV on Ru) perturbation theory, at 0 K, in its magnetic order and averaged over that order's domains", "program": "dft", "known_error": "In our tests of PBEsol on magnetic insulators, nearly all with a U, the electronic permittivity was typically 17% above the measured one (17 crystals, whose mean errors ran from 5 to 40%), and the static one typically 15% off, mostly too high, and at worst by about 43% (19, many measured at room temperature), but no tested crystal had a moment on a 4d or 5d metal."}, "notes": ["Those differ slightly, which adds to the error of any difference between the runs, and can by itself fail a check.", "HSE06, or a U, can also open a gap in a crystal that is really a metal, and an insulator's response then doesn't apply to it.", "The remaining notes are on the crystal's structure and ground state.", "Without a U, r²SCAN can turn an insulating oxide or halide with moments into a metal.", "r²SCAN can give a metal moments that are too large, or that the real one lacks, and can choose the wrong order."], "caution": "Some of these results are doubtful; see the notes after them.", "structure": {"cell": {"a": 9.549, "c": 5.228}, "sites": [["Ba", "3d", 0.0096, 0.4399, 0], ["Ba", "3d", 0.3122, 0.2261, 0.465], ["Ru", "1a", 0, 0, 0.0238], ["Ru", "1b", "1/3", "2/3", 0.5598], ["Ru", "1c", "2/3", "1/3", 0.7047], ["O", "1a", 0, 0, 0.6836], ["O", "1b", "1/3", "2/3", 0.2195], ["O", "3d", 0.0549, 0.1949, 0.1644], ["O", "3d", 0.1997, 0.7297, 0.6879], ["O", "3d", 0.4681, 0.2713, 0.9133], ["O", "3d", 0.5276, 0.1348, 0.5017]], "relaxed_in": "r²SCAN", "starting_structure": "a calculated one from the Alexandria database"}, "values": {"static_permittivity": null, "electronic_permittivity": null, "ionic_permittivity": null, "refractive_index": null, "principal_refractive_indices": null, "birefringence": null, "reflectance_below_the_gap": null, "electronic_polarisability_Å3_per_formula_unit": null, "static_permittivity_tensor": null, "electronic_permittivity_tensor": null, "born_charges_e": null, "infrared_active_frequencies_cm-1": null, "permittivity_that_each_adds": null, "other_optical_frequencies_cm-1": null, "highest_polar_longitudinal_frequency_cm-1": null}, "ground_state": {"method": "r²SCAN", "program": "dft", "energy_above_hull_meV_per_atom": 99, "magnetic_order": "ferrimagnetic", "kind_of_order_is_decided_in_this_method": false}, "notes_on_the_results": {"notes": ["In r²SCAN the gap is under 0.3 eV, so the crystal was relaxed again in PBEsol+U, with a U of 3.5 eV on Ru. These results are for that crystal, and the structure that is given is the one from which it began. The new cell is 1.5% smaller, and its gap on the k-mesh is 0.25 eV.", "The numbers that follow are only as calculated, and are too unsure to count as results. In PBEsol+U the least direct gap is only 0.28 eV, under our limit of 0.3 eV, below which the response to a field may not be converged.", "Electronic permittivity ε∞, with the ions held: 6.42 in the plane of a and b and 5.40 along c, with a mean of 6.08. Well below the gap and above the vibrations, the mean gives a refractive index of 2.465, and the birefringence is 0.211, with the lower index for a field along c. The least direct gap is only 0.28 eV in PBEsol+U, whose gaps are usually too narrow, so the electronic permittivity and the figures that follow from it may be too large. In our tests r²SCAN's ε∞ was 7% above measurement in GaAs, but 29% in Cu₂O, whose band edge has d states.", "Born charges in e, as means over directions, with their range over an element's sites: Ba +2.76 to +2.82, Ru +3.15 to +4.27, O −2.28 to −1.50.", "Static permittivity, with the ions free and the cell held: 14.3 in the plane of a and b and 20.8 along c, with a mean of 16.4. Of the 10.4 that the ions add to the mean permittivity, 2.22 comes from the vibration at 62 cm⁻¹ (kinetic energy 58% Ba, 23% Ru and 19% O), 1.48 from that at 209 cm⁻¹ (71% O, 17% Ba and 13% Ru) and 1.25 from that at 160 cm⁻¹ (68% O, 20% Ba and 13% Ru). The polar vibrations' mean frequency, weighted by what each adds and taken over inverse squares, is 106 cm⁻¹.", "Optical vibrations at Γ, without the longitudinal shift, run from 52 to 796 cm⁻¹, and number 66. The lowest optical vibration's kinetic energy is 76% Ba, 13% O and 11% Ru, and the highest one's 100% O. With the field that a long polar wave brings, the highest frequency in any direction is 798 cm⁻¹.", "The crystal has no gap in r²SCAN, and a separate run found one of 0.35 eV in HSE06.", "The remaining notes are on the crystal's structure and ground state.", "A distortion to a lower symmetry strains the crystal by up to 0.6% and shifts atoms by up to 0.08 Å, which is averaged out in the structure that is given.", "The ground state's Fermi level lies about 0.1 eV above a gap of about 0.5 eV, with 1 electron between them for every 23 atoms, and about 0.5 eV below a gap of about 0.3 eV, with 3 holes between them for every 23 atoms.", "The ground state leaves out spin–orbit coupling, which is strong on Ru, and can change or remove the moments, and with them the order and any gap."]}, "run_times": {"this_property": ["PBEsol+U single point, 5 runs (spin-polarised): from 58 s (23 atoms, 96 k-points) to 2.4 min (46 atoms, 3×3×3 k-mesh) on 16 vCPUs (AMD EPYC), summing to 9.2 min.", "PBEsol+U search for the lowest filling of the orbitals (46 atoms, 4 k-points, spin-polarised, light settings): 5.7 min on 4 vCPUs (AMD EPYC).", "PBEsol+U single point, 5 runs (46 atoms, 3×3×3 k-mesh, spin-polarised): 2.8 to 3.0 min each on 16 vCPUs (AMD EPYC), summing to 15 min.", "PBEsol+U relaxation (46 atoms, 48 k-points, spin-polarised, 10 steps): 6.1 min on 16 vCPUs (AMD EPYC).", "PBEsol+U single point with band energies, 2 runs (23 atoms, 96 k-points, spin-polarised): 92 s (bands at 90 k-points) and 2.2 min (bands at 186 k-points) on 16 vCPUs (AMD EPYC).", "PBEsol+U DFPT Γ-point phonons, permittivity and Born charges with their ground state (23 atoms, 96 k-points, 96-point k-mesh for the field's response in a reduced basis, spin-polarised): 2.4 h on 32 vCPUs (AMD EPYC).", "Together these used 86 vCPU-hours."]}}